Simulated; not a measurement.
{"pair": "Si–Sc", "atomic_numbers": [14, 21], "series": ["Short-range repulsion between Si and another atom", "Short-range repulsion between Sc and another atom"], "about": "The energy of two neutral atoms as they're pushed together, over that of the separate atoms in the same method. It sets how an ion scatters and slows in plasma etching, sputtering and implantation. Each value is that of the lowest electronic state found with the nuclei at rest. A real collision can be too fast to stay in that state, and can eject electrons, and in a solid the neighbours change the last few eV.", "method": "All-electron calculations in PySCF, spin-unrestricted, with scalar relativity (spin-free X2C), Gaussian nuclei, density fitting and no spin–orbit coupling. The basis is Dyall's uncontracted all-electron triple-zeta one, to which we added even-tempered diffuse functions, and d and f functions in its gaps. It has no counterpoise correction. Of the functionals, r²SCAN is the main one, and only ωB97M-V has a term for dispersion.", "search": "At each distance r²SCAN searched the spins and the numbers of filled σ, π, δ and φ orbitals, in the like double-zeta basis, with real orbitals and the symmetry C2v. It moved one electron at a time, tried the neighbouring distances' configurations and orbitals, and tried opposite spins on the two atoms. The other methods ranked up to twelve of its configurations within 2 eV of its lowest, in that basis. Its own lowest few and each of theirs were then run in the triple-zeta basis, where each method gives its lowest. They all start from r²SCAN's orbitals, so they can miss a state that it puts higher or lacks, as where Hartree–Fock would part the two spins further, or slide into another of the same symmetry. No solution's stability was tested, so one may be a saddle point, and too high. For each free atom, up to eight within 2 eV were run in every method. A d-block atom was also run from every high-spin filling of its s and d orbitals, and of their hybrids. Under about 100 eV, Hartree–Fock then made a like search of its own for the pair, and gives the lower of its two results. MP2 and CCSD(T) weren't run on that search's states.", "correlated_methods": "CCSD(T) is unrestricted MP2 in the triple-zeta basis, plus the difference between CCSD(T) and MP2 in the double-zeta one, without its highest empty orbitals. For the pair it's the lowest over the configurations that are lowest in r²SCAN, ωB97M-V or MP2. A run with an amplitude over 0.6 has broken down, and isn't counted, for the pair or for an atom. CCSD(T) also needs the same Hartree–Fock determinant in both bases. So under 100 eV it isn't given where a jump in the difference between their MP2 correlation energies suggests otherwise, as at about 0.2% of points. MP2 and CCSD(T) correlate all 35 electrons.", "formulas": "ZBL, Kr–C and Molière aren't calculations of this pair. They're the general screened Coulomb formulas that simulators of sputtering and implantation use, with the last two on Firsov's screening length, as in SDTrimSP's manual (Mutzke et al., report IPP 2019-02).", "numerical_checks": "A sample of 89 pairs was searched again, about twice as widely. Atoms with open d shells are the hardest to search, and there is one such atom in 39 of those pairs, and two in 14. Of the sample's 1845 distances, the second search was over 0.05 eV lower at 5 (at worst by 0.08 eV, for Mg–La at 2.2 Å, or 4% of its energy of 2.11 eV), and the first at 4 (at worst by 0.12 eV, for Br–Zr at 2 Å, or 7.1% of its energy of -1.67 eV). At 24 test geometries of 12 pairs, a much finer grid, exact integrals on the same density, and dropping fewer nearly dependent functions each moved r²SCAN's repulsion by at most 0.004 eV, and at most 0.7%.", "lab_check": "This sort of pair hasn't been checked against measurements, which we have only for pairs of noble gases. Pairs of noble gases missed our check against 26 curves of 14 pairs, which were fitted to the scattering of fast beams between 1954 and 1974, and mostly come from one review (Leonas, Sov. Phys. Usp. 15, 266 (1973)). At the middles of those curves, from 0.4 to 78 eV, r²SCAN's closest approach is off by a mean 5.4% (the mark was 5%, the signed mean is +3.7% and the worst 13%), CCSD(T)'s by 5.4% and the ZBL formula's by 9.7%. In its changes between pairs, of a mean 0.61 Å, r²SCAN is off by 21% (the mark was a third), with the right sign in 219 of the 222 over 0.1 Å.", "free_atoms_in_r²SCAN": {"Si": {"spin": 2, "highest_filled_level_eV": -4.9}, "Sc": {"spin": 1, "highest_filled_level_eV": -3.69}}, "energies_eV": [{"distance_Å": 0.15, "r²SCAN": 10319.1, "LDA": 10303.4, "PBE0": 10317.8, "ωB97M-V": 10322.6, "Hartree–Fock": 10330.2, "MP2": 10321.1, "CCSD(T)": 10322.8, "ZBL": 10038.6, "Kr–C": 10286.7, "Molière": 9862.5}, {"distance_Å": 0.2, "r²SCAN": 5910.4, "LDA": 5897.0, "PBE0": 5909.0, "ωB97M-V": 5912.9, "Hartree–Fock": 5918.4, "MP2": 5910.7, "CCSD(T)": 5912.2, "ZBL": 5802.2, "Kr–C": 6012.1, "Molière": 5798.0}, {"distance_Å": 0.25, "r²SCAN": 3736.7, "LDA": 3724.2, "PBE0": 3735.2, "ωB97M-V": 3738.6, "Hartree–Fock": 3743.9, "MP2": 3736.8, "CCSD(T)": 3738.2, "ZBL": 3640.3, "Kr–C": 3830.2, "Molière": 3742.2}, {"distance_Å": 0.3, "r²SCAN": 2565.3, "LDA": 2553.9, "PBE0": 2563.8, "ωB97M-V": 2567.0, "Hartree–Fock": 2572.9, "MP2": 2565.8, "CCSD(T)": 2567.1, "ZBL": 2413.0, "Kr–C": 2580.2, "Molière": 2574.3}, {"distance_Å": 0.35, "r²SCAN": 1791.9, "LDA": 1782.2, "PBE0": 1791.0, "ωB97M-V": 1793.2, "Hartree–Fock": 1800.5, "MP2": 1792.7, "CCSD(T)": 1794.1, "ZBL": 1665.6, "Kr–C": 1807.7, "Molière": 1853.7}, {"distance_Å": 0.4, "r²SCAN": 1259.1, "LDA": 1251.2, "PBE0": 1258.5, "ωB97M-V": 1260.2, "Hartree–Fock": 1265.9, "MP2": 1259.2, "CCSD(T)": 1260.4, "ZBL": 1186.7, "Kr–C": 1304.2, "Molière": 1380.2}, {"distance_Å": 0.45, "r²SCAN": 909.1, "LDA": 902.4, "PBE0": 908.7, "ωB97M-V": 910.1, "Hartree–Fock": 915.1, "MP2": 909.0, "CCSD(T)": 910.0, "ZBL": 867.4, "Kr–C": 963.0, "Molière": 1053.7}, {"distance_Å": 0.5, "r²SCAN": 675.5, "LDA": 669.7, "PBE0": 675.3, "ωB97M-V": 676.4, "Hartree–Fock": 681.1, "MP2": 675.4, "CCSD(T)": 676.4, "ZBL": 647.5, "Kr–C": 724.7, "Molière": 819.8}, {"distance_Å": 0.6, "r²SCAN": 403.3, "LDA": 398.4, "PBE0": 403.2, "ωB97M-V": 404.0, "Hartree–Fock": 408.6, "MP2": 403.5, "CCSD(T)": 404.2, "ZBL": 379.5, "Kr–C": 429.6, "Molière": 516.7}, {"distance_Å": 0.7, "r²SCAN": 262.8, "LDA": 258.4, "PBE0": 262.6, "ωB97M-V": 263.2, "Hartree–Fock": 267.9, "MP2": 263.1, "CCSD(T)": 263.5, "ZBL": 234.1, "Kr–C": 267.3, "Molière": 337.9}, {"distance_Å": 0.8, "r²SCAN": 177.7, "LDA": 174.7, "PBE0": 177.9, "ωB97M-V": 178.9, "Hartree–Fock": 182.2, "MP2": 178.9, "CCSD(T)": 179.3, "ZBL": 150.1, "Kr–C": 172.6, "Molière": 226.5}, {"distance_Å": 0.9, "r²SCAN": 117.2, "LDA": 114.5, "PBE0": 117.4, "ωB97M-V": 118.3, "Hartree–Fock": 121.4, "MP2": 118.3, "CCSD(T)": 118.8, "ZBL": 99.11, "Kr–C": 114.8, "Molière": 154.6}, {"distance_Å": 1.0, "r²SCAN": 74.76, "LDA": 72.19, "PBE0": 75.08, "ωB97M-V": 75.58, "Hartree–Fock": 79.94, "MP2": 75.05, "CCSD(T)": 75.96, "ZBL": 67.01, "Kr–C": 78.21, "Molière": 106.9}, {"distance_Å": 1.1, "r²SCAN": 47.12, "LDA": 44.84, "PBE0": 47.38, "ωB97M-V": 47.75, "Hartree–Fock": 51.75, "MP2": 47.49, "CCSD(T)": 48.14, "ZBL": 46.2, "Kr–C": 54.27, "Molière": 74.65}, {"distance_Å": 1.2, "r²SCAN": 29.51, "LDA": 27.5, "PBE0": 29.77, "ωB97M-V": 30.06, "Hartree–Fock": 33.77, "MP2": 30.25, "CCSD(T)": 30.56, "ZBL": 32.4, "Kr–C": 38.23, "Molière": 52.6}, {"distance_Å": 1.3, "r²SCAN": 18.52, "LDA": 16.76, "PBE0": 18.82, "ωB97M-V": 19.07, "Hartree–Fock": 22.54, "MP2": 19.17, "CCSD(T)": 19.59, "ZBL": 23.06, "Kr–C": 27.25, "Molière": 37.32}, {"distance_Å": 1.4, "r²SCAN": 11.59, "LDA": 10.01, "PBE0": 11.92, "ωB97M-V": 12.15, "Hartree–Fock": 15.43, "MP2": 12.2, "CCSD(T)": 12.65, "ZBL": 16.64, "Kr–C": 19.62, "Molière": 26.64}, {"distance_Å": 1.5, "r²SCAN": 7.09, "LDA": 5.675, "PBE0": 7.448, "ωB97M-V": 7.675, "Hartree–Fock": 10.81, "MP2": 7.696, "CCSD(T)": 8.121, "ZBL": 12.16, "Kr–C": 14.24, "Molière": 19.11}, {"distance_Å": 1.6, "r²SCAN": 3.978, "LDA": 2.805, "PBE0": 4.398, "ωB97M-V": 4.657, "Hartree–Fock": 7.684, "MP2": 4.689, "CCSD(T)": 5.051, "ZBL": 8.985, "Kr–C": 10.4, "Molière": 13.77}, {"distance_Å": 1.8, "r²SCAN": 0.228, "LDA": -0.785, "PBE0": 0.677, "ωB97M-V": 1.047, "Hartree–Fock": 3.895, "MP2": 0.84, "CCSD(T)": 1.312, "ZBL": 5.064, "Kr–C": 5.635, "Molière": 7.235}, {"distance_Å": 2.0, "r²SCAN": -1.423, "LDA": -2.36, "PBE0": -0.977, "ωB97M-V": -0.523, "Hartree–Fock": 1.601, "MP2": -0.761, "CCSD(T)": -0.399, "ZBL": 2.962, "Kr–C": 3.103, "Molière": 3.848}, {"distance_Å": 2.2, "r²SCAN": -2.061, "LDA": -2.935, "PBE0": -1.708, "ωB97M-V": -1.237, "Hartree–Fock": -0.034, "MP2": -1.233, "CCSD(T)": -1.289, "ZBL": 1.788, "Kr–C": 1.729, "Molière": 2.067}], "closest_approach": {"about": "The turning point of a head-on collision with that energy in the centre-of-mass frame, by interpolating each method's energies.", "values": [{"energy_eV": 1, "distance_Å": {"r²SCAN": 1.743, "LDA": 1.682, "PBE0": 1.774, "ωB97M-V": 1.804, "Hartree–Fock": 2.046, "MP2": 1.787, "CCSD(T)": 1.827, "ZBL": 2.444, "Kr–C": 2.39, "Molière": 2.437}, "formulas'_errors_in_%_of_r²SCAN's_distance": {"ZBL": 40.2, "Kr–C": 37.1, "Molière": 39.8}, "of_the_methods_but_Hartree–Fock": {"spread_in_%_of_r²SCAN's_distance": 8.3, "against_ZBL": "all stop the atoms closer together"}}, {"energy_eV": 3, "distance_Å": {"r²SCAN": 1.64, "LDA": 1.592, "PBE0": 1.659, "ωB97M-V": 1.673, "Hartree–Fock": 1.873, "MP2": 1.67, "CCSD(T)": 1.691, "ZBL": 1.995, "Kr–C": 2.011, "Molière": 2.08}, "formulas'_errors_in_%_of_r²SCAN's_distance": {"ZBL": 21.7, "Kr–C": 22.7, "Molière": 26.8}, "of_the_methods_but_Hartree–Fock": {"spread_in_%_of_r²SCAN's_distance": 6.0, "against_ZBL": "all stop the atoms closer together"}}, {"energy_eV": 10, "distance_Å": {"r²SCAN": 1.431, "LDA": 1.4, "PBE0": 1.438, "ωB97M-V": 1.443, "Hartree–Fock": 1.523, "MP2": 1.444, "CCSD(T)": 1.453, "ZBL": 1.564, "Kr–C": 1.613, "Molière": 1.699}, "formulas'_errors_in_%_of_r²SCAN's_distance": {"ZBL": 9.3, "Kr–C": 12.7, "Molière": 18.7}, "of_the_methods_but_Hartree–Fock": {"spread_in_%_of_r²SCAN's_distance": 3.7, "against_ZBL": "all stop the atoms closer together"}}, {"energy_eV": 30, "distance_Å": {"r²SCAN": 1.196, "LDA": 1.182, "PBE0": 1.198, "ωB97M-V": 1.2, "Hartree–Fock": 1.229, "MP2": 1.202, "CCSD(T)": 1.204, "ZBL": 1.222, "Kr–C": 1.271, "Molière": 1.365}, "formulas'_errors_in_%_of_r²SCAN's_distance": {"ZBL": 2.2, "Kr–C": 6.3, "Molière": 14.1}, "of_the_methods_but_Hartree–Fock": {"spread_in_%_of_r²SCAN's_distance": 1.8, "against_ZBL": "all stop the atoms closer together"}}, {"energy_eV": 100, "distance_Å": {"r²SCAN": 0.936, "LDA": 0.93, "PBE0": 0.937, "ωB97M-V": 0.938, "Hartree–Fock": 0.947, "MP2": 0.938, "CCSD(T)": 0.939, "ZBL": 0.898, "Kr–C": 0.935, "Molière": 1.018}, "formulas'_errors_in_%_of_r²SCAN's_distance": {"ZBL": -4.1, "Kr–C": -0.1, "Molière": 8.8}, "of_the_methods_but_Hartree–Fock": {"spread_in_%_of_r²SCAN's_distance": 1.0, "against_ZBL": "all stop the atoms farther apart"}}, {"energy_eV": 300, "distance_Å": {"r²SCAN": 0.668, "LDA": 0.664, "PBE0": 0.668, "ωB97M-V": 0.668, "Hartree–Fock": 0.672, "MP2": 0.668, "CCSD(T)": 0.668, "ZBL": 0.648, "Kr–C": 0.675, "Molière": 0.729}, "formulas'_errors_in_%_of_r²SCAN's_distance": {"ZBL": -3.0, "Kr–C": 1.1, "Molière": 9.2}, "of_the_methods_but_Hartree–Fock": {"spread_in_%_of_r²SCAN's_distance": 0.6, "against_ZBL": "all stop the atoms farther apart"}}, {"energy_eV": 1000, "distance_Å": {"r²SCAN": 0.4349, "LDA": 0.4338, "PBE0": 0.4348, "ωB97M-V": 0.4351, "Hartree–Fock": 0.4359, "MP2": 0.4349, "CCSD(T)": 0.4351, "ZBL": 0.4268, "Kr–C": 0.4436, "Molière": 0.4601}, "formulas'_errors_in_%_of_r²SCAN's_distance": {"ZBL": -1.8, "Kr–C": 2.0, "Molière": 5.8}, "of_the_methods_but_Hartree–Fock": {"spread_in_%_of_r²SCAN's_distance": 0.3, "against_ZBL": "all stop the atoms farther apart"}}, {"energy_eV": 3000, "distance_Å": {"r²SCAN": 0.2785, "LDA": 0.278, "PBE0": 0.2785, "ωB97M-V": 0.2786, "Hartree–Fock": 0.2789, "MP2": 0.2786, "CCSD(T)": 0.2786, "ZBL": 0.2728, "Kr–C": 0.2802, "Molière": 0.2787}, "formulas'_errors_in_%_of_r²SCAN's_distance": {"ZBL": -2.1, "Kr–C": 0.6, "Molière": 0.1}, "of_the_methods_but_Hartree–Fock": {"spread_in_%_of_r²SCAN's_distance": 0.2, "against_ZBL": "all stop the atoms farther apart"}}]}, "momentum_transfer_cross_section": {"about": "The classical scattering integral of 1 − cos θ over the impact area, at that energy in the centre-of-mass frame, by our own quadrature. A calculated curve counts only where it's positive, so the pair's attraction is left out. The nuclear stopping is the energy that the moving atom loses to one at rest, integrated over the impact area, and so is that area times half its loss in a head-on collision. It's for the elements' mean masses, and leaves out electronic stopping.", "values": [{"energy_eV": 100, "area_Å²": {"r²SCAN": 3.25, "LDA": 3.2, "PBE0": 3.25, "ωB97M-V": 3.26, "Hartree–Fock": 3.33, "MP2": 3.25, "CCSD(T)": 3.26, "ZBL": 3.08, "Kr–C": 3.35, "Molière": 3.95}, "formulas'_errors_in_%_of_r²SCAN's_area": {"ZBL": -5.0, "Kr–C": 3.3, "Molière": 21.5}, "nuclear_stopping": {"Si on Sc": {"energy_in_the_laboratory_eV": 162, "eV_Å²": {"r²SCAN": 250.0, "ZBL": 237.0}}, "Sc on Si": {"energy_in_the_laboratory_eV": 260, "eV_Å²": {"r²SCAN": 400.0, "ZBL": 380.0}}}}, {"energy_eV": 300, "area_Å²": {"r²SCAN": 1.84, "LDA": 1.82, "PBE0": 1.84, "ωB97M-V": 1.85, "Hartree–Fock": 1.86, "MP2": 1.85, "CCSD(T)": 1.85, "ZBL": 1.67, "Kr–C": 1.81, "Molière": 2.15}, "formulas'_errors_in_%_of_r²SCAN's_area": {"ZBL": -9.4, "Kr–C": -1.5, "Molière": 16.6}, "nuclear_stopping": {"Si on Sc": {"energy_in_the_laboratory_eV": 487, "eV_Å²": {"r²SCAN": 425.0, "ZBL": 385.0}}, "Sc on Si": {"energy_in_the_laboratory_eV": 780, "eV_Å²": {"r²SCAN": 680.0, "ZBL": 616.0}}}}, {"energy_eV": 1000, "area_Å²": {"r²SCAN": 0.799, "LDA": 0.794, "PBE0": 0.799, "ωB97M-V": 0.8, "Hartree–Fock": 0.803, "MP2": 0.799, "CCSD(T)": 0.8, "ZBL": 0.764, "Kr–C": 0.829, "Molière": 0.932}, "formulas'_errors_in_%_of_r²SCAN's_area": {"ZBL": -4.4, "Kr–C": 3.7, "Molière": 16.6}, "nuclear_stopping": {"Si on Sc": {"energy_in_the_laboratory_eV": 1625, "eV_Å²": {"r²SCAN": 615.0, "ZBL": 588.0}}, "Sc on Si": {"energy_in_the_laboratory_eV": 2601, "eV_Å²": {"r²SCAN": 984.0, "ZBL": 941.0}}}}, {"energy_eV": 3000, "area_Å²": {"r²SCAN": 0.352, "LDA": 0.35, "PBE0": 0.351, "ωB97M-V": 0.352, "Hartree–Fock": 0.352, "MP2": 0.352, "CCSD(T)": 0.352, "ZBL": 0.334, "Kr–C": 0.357, "Molière": 0.369}, "formulas'_errors_in_%_of_r²SCAN's_area": {"ZBL": -5.1, "Kr–C": 1.5, "Molière": 4.9}, "nuclear_stopping": {"Si on Sc": {"energy_in_the_laboratory_eV": 4874, "eV_Å²": {"r²SCAN": 811.0, "ZBL": 770.0}}, "Sc on Si": {"energy_in_the_laboratory_eV": 7802, "eV_Å²": {"r²SCAN": 1300.0, "ZBL": 1230.0}}}}]}, "electronic_states": {"about": "In r²SCAN. The screening is the energy as a share of the bare nuclei's repulsion. The spin is the excess of electrons with one spin over those with the other, or 2S. Where S² is well over S(S + 1), the determinant mixes several spin states, and its spin needn't be the true ground state's. Other methods' spins are given where their lowest configuration's differs. A dipole is positive if the second atom's end is. The next configuration's energy is over the lowest's, and is given only where one that was run lies within 1 eV. It has to differ in its numbers of σ, π, δ or φ electrons, or of doubly filled orbitals.", "values": [{"distance_Å": 0.15, "screening": 0.366, "electrons": "17 σ, 14 π, 4 δ", "spin": 3, "S²": 3.75, "highest_filled_level_eV": -5.19, "dipole_D": -0.83, "starts_tried": 10}, {"distance_Å": 0.2, "screening": 0.279, "electrons": "17 σ, 14 π, 4 δ", "spin": 3, "S²": 3.75, "highest_filled_level_eV": -4.75, "dipole_D": -0.12, "starts_tried": 13}, {"distance_Å": 0.25, "screening": 0.221, "electrons": "17 σ, 14 π, 4 δ", "spin": 3, "S²": 3.75, "highest_filled_level_eV": -4.41, "dipole_D": 0.34, "starts_tried": 14}, {"distance_Å": 0.3, "screening": 0.182, "electrons": "17 σ, 14 π, 4 δ", "spin": 3, "S²": 3.75, "highest_filled_level_eV": -3.82, "dipole_D": -0.12, "starts_tried": 14}, {"distance_Å": 0.35, "screening": 0.148, "electrons": "18 σ, 13 π, 4 δ", "spin": 1, "S²": 0.75, "highest_filled_level_eV": -1.95, "dipole_D": 3.7, "next_configuration_eV": 0.52, "starts_tried": 6}, {"distance_Å": 0.4, "screening": 0.119, "electrons": "18 σ, 13 π, 4 δ", "spin": 1, "S²": 0.75, "highest_filled_level_eV": -2.12, "dipole_D": 3.84, "starts_tried": 6}, {"distance_Å": 0.45, "screening": 0.0966, "electrons": "18 σ, 13 π, 4 δ", "spin": 1, "S²": 0.75, "highest_filled_level_eV": -2.5, "dipole_D": 3.88, "starts_tried": 6}, {"distance_Å": 0.5, "screening": 0.0798, "electrons": "18 σ, 13 π, 4 δ", "spin": 1, "S²": 0.76, "highest_filled_level_eV": -2.89, "dipole_D": 4.02, "starts_tried": 7}, {"distance_Å": 0.6, "screening": 0.0572, "electrons": "18 σ, 13 π, 4 δ", "spin": 1, "S²": 0.76, "highest_filled_level_eV": -3.34, "dipole_D": 4.27, "starts_tried": 10}, {"distance_Å": 0.7, "screening": 0.0435, "electrons": "18 σ, 13 π, 4 δ", "spin": 1, "S²": 0.76, "highest_filled_level_eV": -3.46, "dipole_D": 4.07, "starts_tried": 15}, {"distance_Å": 0.8, "screening": 0.0336, "electrons": "18 σ, 15 π, 2 δ", "spin": 5, "S²": 8.8, "highest_filled_level_eV": -3.88, "dipole_D": 2.55, "next_configuration_eV": 0.53, "starts_tried": 19}, {"distance_Å": 0.9, "screening": 0.0249, "electrons": "18 σ, 15 π, 2 δ", "spin": 5, "S²": 8.81, "highest_filled_level_eV": -3.35, "dipole_D": 2.4, "spin_in_other_methods": {"LDA": 3, "MP2": 1}, "next_configuration_eV": 0.18, "starts_tried": 22}, {"distance_Å": 1.0, "screening": 0.0177, "electrons": "18 σ, 16 π, 1 δ", "spin": 1, "S²": 0.8, "highest_filled_level_eV": -2.87, "dipole_D": 3.44, "spin_in_other_methods": {"Hartree–Fock": 3}, "next_configuration_eV": 0.84, "starts_tried": 22}, {"distance_Å": 1.1, "screening": 0.0122, "electrons": "18 σ, 16 π, 1 δ", "spin": 1, "S²": 0.76, "highest_filled_level_eV": -2.24, "dipole_D": 3.73, "next_configuration_eV": 0.06, "starts_tried": 20}, {"distance_Å": 1.2, "screening": 0.00836, "electrons": "19 σ, 16 π", "spin": 1, "S²": 0.76, "highest_filled_level_eV": -3.21, "dipole_D": 2.11, "next_configuration_eV": 0.41, "starts_tried": 14}, {"distance_Å": 1.3, "screening": 0.00569, "electrons": "19 σ, 16 π", "spin": 1, "S²": 0.75, "highest_filled_level_eV": -3.33, "dipole_D": 2.13, "next_configuration_eV": 0.73, "starts_tried": 14}, {"distance_Å": 1.4, "screening": 0.00383, "electrons": "19 σ, 16 π", "spin": 1, "S²": 0.75, "highest_filled_level_eV": -3.44, "dipole_D": 1.9, "next_configuration_eV": 0.95, "starts_tried": 14}, {"distance_Å": 1.5, "screening": 0.00251, "electrons": "19 σ, 16 π", "spin": 1, "S²": 0.75, "highest_filled_level_eV": -3.57, "dipole_D": 1.19, "starts_tried": 14}, {"distance_Å": 1.6, "screening": 0.0015, "electrons": "19 σ, 16 π", "spin": 1, "S²": 0.76, "highest_filled_level_eV": -3.54, "dipole_D": 1.46, "starts_tried": 14}, {"distance_Å": 1.8, "screening": 9.68e-05, "electrons": "19 σ, 16 π", "spin": 1, "S²": 0.76, "highest_filled_level_eV": -3.95, "dipole_D": 3.68, "spin_in_other_methods": {"Hartree–Fock": 3}, "next_configuration_eV": 0.84, "starts_tried": 15}, {"distance_Å": 2.0, "screening": -0.000672, "electrons": "19 σ, 16 π", "spin": 1, "S²": 0.77, "highest_filled_level_eV": -3.87, "dipole_D": 5.0, "spin_in_other_methods": {"Hartree–Fock": 3}, "next_configuration_eV": 0.36, "starts_tried": 18}, {"distance_Å": 2.2, "screening": -0.00107, "electrons": "20 σ, 15 π", "spin": 1, "S²": 1.17, "highest_filled_level_eV": -4.19, "dipole_D": 3.55, "spin_in_other_methods": {"ωB97M-V": 3, "MP2": 3, "CCSD(T)": 3}, "next_configuration_eV": 0.14, "starts_tried": 20}]}, "convergence_with_the_basis": [{"distance_Å": 0.3, "r²SCAN_eV": {"double_zeta": 2596.8, "triple_zeta": 2565.3, "quadruple_zeta": 2563.8}, "triple_over_quadruple_in_%": 0.1}, {"distance_Å": 0.7, "r²SCAN_eV": {"double_zeta": 267.8, "triple_zeta": 262.8, "quadruple_zeta": 262.5}, "triple_over_quadruple_in_%": 0.1}, {"distance_Å": 1.2, "r²SCAN_eV": {"double_zeta": 30.15, "triple_zeta": 29.51, "quadruple_zeta": 29.47}, "triple_over_quadruple_in_%": 0.1}, {"distance_Å": 1.6, "r²SCAN_eV": {"double_zeta": 4.163, "triple_zeta": 3.978, "quadruple_zeta": 3.967}, "triple_over_quadruple_in_%": 0.3}], "against_VASP": {"about": "How close VASP's PAW files can come. These are other runs than those above: r²SCAN without spin and with Fermi smearing of 0.3 eV, for the pair and its atoms, so that both codes treat spin and occupations alike. The values are free energies. VASP had its PBE-made files, a cubic box of 11 Å and the stated cutoff. Its error is against PySCF with all electrons, and includes those of its frozen cores, its overlapping spheres, its cutoff and its box, and that of PySCF's basis. The box's reached 3.5% in tests with Cs, at 3 eV. VASP's error is given as a percentage only where the all-electron repulsion is over 3 eV. A null is a run that didn't converge or finish, as VASP's may not where its spheres overlap far.", "values": [{"distance_Å": 0.7, "all_electrons_eV": 262.5, "VASP_eV": {"Si and Sc at 400 eV": 35.17, "Si and Sc_sv at 400 eV": 146.6, "Si_sv_GW and Sc_sv_GW at 900 eV": 321.6}, "error_in_%": {"Si and Sc at 400 eV": -86.6, "Si and Sc_sv at 400 eV": -44.1, "Si_sv_GW and Sc_sv_GW at 900 eV": 22.5}}, {"distance_Å": 0.8, "all_electrons_eV": 178.8, "VASP_eV": {"Si and Sc at 400 eV": 27.81, "Si and Sc_sv at 400 eV": 98.2, "Si_sv_GW and Sc_sv_GW at 900 eV": 194.0}, "error_in_%": {"Si and Sc at 400 eV": -84.4, "Si and Sc_sv at 400 eV": -45.1, "Si_sv_GW and Sc_sv_GW at 900 eV": 8.5}}, {"distance_Å": 0.9, "all_electrons_eV": 117.8, "VASP_eV": {"Si and Sc at 400 eV": 23.74, "Si and Sc_sv at 400 eV": 68.47, "Si_sv_GW and Sc_sv_GW at 900 eV": 120.4}, "error_in_%": {"Si and Sc at 400 eV": -79.8, "Si and Sc_sv at 400 eV": -41.9, "Si_sv_GW and Sc_sv_GW at 900 eV": 2.2}}, {"distance_Å": 1.0, "all_electrons_eV": 74.56, "VASP_eV": {"Si and Sc at 400 eV": 20.92, "Si and Sc_sv at 400 eV": 48.91, "Si_sv_GW and Sc_sv_GW at 900 eV": 75.58}, "error_in_%": {"Si and Sc at 400 eV": -71.9, "Si and Sc_sv at 400 eV": -34.4, "Si_sv_GW and Sc_sv_GW at 900 eV": 1.4}}, {"distance_Å": 1.1, "all_electrons_eV": 46.67, "VASP_eV": {"Si and Sc at 400 eV": 18.47, "Si and Sc_sv at 400 eV": 35.06, "Si_sv_GW and Sc_sv_GW at 900 eV": 47.27}, "error_in_%": {"Si and Sc at 400 eV": -60.4, "Si and Sc_sv at 400 eV": -24.9, "Si_sv_GW and Sc_sv_GW at 900 eV": 1.3}}, {"distance_Å": 1.2, "all_electrons_eV": 29.19, "VASP_eV": {"Si and Sc at 400 eV": 15.77, "Si and Sc_sv at 400 eV": 24.75, "Si_sv_GW and Sc_sv_GW at 900 eV": 29.45}, "error_in_%": {"Si and Sc at 400 eV": -46.0, "Si and Sc_sv at 400 eV": -15.2, "Si_sv_GW and Sc_sv_GW at 900 eV": 0.9}}, {"distance_Å": 1.3, "all_electrons_eV": 18.28, "VASP_eV": {"Si and Sc at 400 eV": 12.53, "Si and Sc_sv at 400 eV": 17.01, "Si_sv_GW and Sc_sv_GW at 900 eV": 18.37}, "error_in_%": {"Si and Sc at 400 eV": -31.5, "Si and Sc_sv at 400 eV": -6.9, "Si_sv_GW and Sc_sv_GW at 900 eV": 0.5}}, {"distance_Å": 1.4, "all_electrons_eV": 11.37, "VASP_eV": {"Si and Sc at 400 eV": 9.411, "Si and Sc_sv at 400 eV": 11.27, "Si_sv_GW and Sc_sv_GW at 900 eV": 11.41}, "error_in_%": {"Si and Sc at 400 eV": -17.2, "Si and Sc_sv at 400 eV": -0.9, "Si_sv_GW and Sc_sv_GW at 900 eV": 0.4}}, {"distance_Å": 1.5, "all_electrons_eV": 6.863, "VASP_eV": {"Si and Sc at 400 eV": 6.55, "Si and Sc_sv at 400 eV": 7.07, "Si_sv_GW and Sc_sv_GW at 900 eV": 6.893}, "error_in_%": {"Si and Sc at 400 eV": -4.6, "Si and Sc_sv at 400 eV": 3.0, "Si_sv_GW and Sc_sv_GW at 900 eV": 0.4}}, {"distance_Å": 1.6, "all_electrons_eV": 3.791, "VASP_eV": {"Si and Sc at 400 eV": 4.003, "Si and Sc_sv at 400 eV": 4.008, "Si_sv_GW and Sc_sv_GW at 900 eV": 3.817}, "error_in_%": {"Si and Sc at 400 eV": 5.6, "Si and Sc_sv at 400 eV": 5.7, "Si_sv_GW and Sc_sv_GW at 900 eV": 0.7}}, {"distance_Å": 1.8, "all_electrons_eV": 0.098, "VASP_eV": {"Si and Sc at 400 eV": 0.283, "Si and Sc_sv at 400 eV": 0.214, "Si_sv_GW and Sc_sv_GW at 900 eV": 0.126}}, {"distance_Å": 2.0, "all_electrons_eV": -1.721, "VASP_eV": {"Si and Sc at 400 eV": -1.681, "Si and Sc_sv at 400 eV": -1.652, "Si_sv_GW and Sc_sv_GW at 900 eV": -1.696}}]}, "run_times": ["a free atom's levels in PySCF, in r²SCAN and then Hartree–Fock, to choose its frozen core, 2 runs (1 atoms): 2 to 15 s each on 16 vCPUs (AMD EPYC).", "all-electron runs of a free atom in PySCF: a search of its configurations in r²SCAN, and then LDA, PBE0, ωB97M-V, Hartree–Fock, MP2 and CCSD(T), 2 runs (1 atoms): 12 to 141 s each on 16 vCPUs (AMD EPYC).", "all-electron runs of the pair at each distance in PySCF: a search of its configurations in r²SCAN, and then LDA, PBE0, ωB97M-V, Hartree–Fock, MP2 and CCSD(T) (2 atoms): 3,354 s on 16 vCPUs (AMD EPYC).", "a search of the pair's configurations, in all-electron Hartree–Fock in PySCF (2 atoms): 585 s on 16 vCPUs (AMD EPYC).", "all-electron runs of a free atom in PySCF, from each high-spin filling of its s and d orbitals: r²SCAN, LDA, PBE0, ωB97M-V, Hartree–Fock, MP2 and CCSD(T) (1 atoms): 102 s on 16 vCPUs (AMD EPYC).", "all-electron r²SCAN single points without spin in PySCF, of the pair and its atoms (2 atoms): 87 s on 16 vCPUs (Intel Xeon)."]}